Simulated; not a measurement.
{"material": "amorphous SiO₂/largely crystalline HfO₂ with an oxide layer of 50% Dy and 50% Zr, at 3.6×10¹⁴ cations/cm²", "family": "thinner and thicker dipole layers between amorphous silica and largely crystalline hafnia", "design": {"dopant": "Dy", "codopant": "Zr", "share": 50, "cations": 4}, "added_cations_1e14_per_cm2": {"Dy": 1.81, "Zr": 1.81}, "method": "Learned potentials made this structure. NEP89 quenched the two films, and PET-MAD relaxed them, and then, with every mass set to 25 u, melted the middle of the stack at 5000 K, held it at 3200 K for 4.5 ps, cooled it to 1400 K in 9 ps and then to 100 K, and relaxed it. r²SCAN in our DFT code at 500 eV (PAW, Γ point, dipole correction) then relaxed it for up to 12 steps, towards 0.12 eV/Å. Atoms tagged 0 stayed where the potentials put them, and those tagged 2 moved as one body. The undoped stacks' and crystalline oxides' values were calculated beforehand in our DFT code, with the same PAW files. A threshold shift is the vacuum step of a blank, which is the same stack with a layer of HfO₂, less this stack's. The learned potential is poor for open 4f shells, so it melted Y in place of Dy, and only the DFT relaxation tells the two apart. There Dy is trivalent, with its 4f electrons held in the core, so their levels are left out of the gap. The blank's layer has as many cations as this one. What HSE06 adds to the blank is taken from a blank with eight. No cell was tested for whether bonds still join the silica to the hafnia.", "check_against_measurements": "At this dose the method failed its check. With La, Al and Y, mean shifts from the blank were 0.165 V off, where predicting no shift gives 0.166, though the three came out in the measured order. From the stack with no layer, which wasn't the check's zero, they were 0.05 V off. The measured values were interpolated or scaled from other doses, and the other elements and quantities are unchecked at this one. Measured with Dy alone, in other stacks: about −0.25 V from a 1 nm cap, of which an unknown share reached the interface (Van Elshocht et al., Journal of Vacuum Science and Technology B 27, 209, 2009). No measured shift was compared for Zr.", "limits": "There is no silicon channel, gate metal or fixed charge, and the layer was put at the interface by hand. The potentials have no explicit long-range electrostatics. PET-MAD's energies favour large dipoles more than r²SCAN's do, so it probably exaggerates differences between layers. The slab's free faces can set its gap. The melt's height is fixed by an assumed volume for each oxide, which the added thickness mostly repeats.", "note": "This is one small glass. Its step scatters from glass to glass by 0.6 to 1.2 V, depending on the layer, so only the mean of many is a prediction. A state's shares are as our DFT code divides it among the atoms, and another division would give other shares.", "caution": "Some of these results are doubtful; see the notes after them.", "zero_of_the_shifts": "The blank only adds HfO₂ to HfO₂, which should shift nothing, yet its vacuum step lies 0.21 ± 0.05 V from that of the stack with no layer, for an unknown cause. So the zero of these shifts is unsure by about that much, and those from the blank were mostly more negative than the measured ones. This layer's mean shift is negative from the blank and positive from the stack with no layer, so the calculation doesn't show which way it moves a threshold.", "threshold_shift_of_all_cells_V": {"mean": -0.064, "standard_error": 0.065, "cells": 128, "mean_from_the_stack_with_no_layer": 0.15}, "r2SCAN": {"vacuum_step_hafnia_less_silica_eV": -1.983, "slab_gap_eV": 3.879, "highest_filled_state_shares": {"O": 0.95, "Si": 0.03, "Hf": 0.0, "Dy": 0.02, "Zr": 0.0}, "lowest_empty_state_shares": {"O": 0.4, "Si": 0.0, "Hf": 0.6, "Dy": 0.0, "Zr": 0.0}, "threshold_shift_V": 0.569, "largest_force_left_eV_per_angstrom": 0.105, "dopants": {"Dy": {"effective_coordination_number": 5.83, "oxygen_bond_angstrom": 2.299, "share_of_its_oxygens_on_Si": 0.67, "share_of_its_oxygens_on_Hf": 0.42}, "Zr": {"effective_coordination_number": 5.2, "oxygen_bond_angstrom": 2.07, "share_of_its_oxygens_on_Si": 0.45, "share_of_its_oxygens_on_Hf": 0.64}}, "Si_O_Si_bridges": 40, "oxygens_on_one_Si": 16, "O_O_bonds": 0}, "structure_from_the_learned_potentials": {"cell_angstrom": [10.5, 10.5, 28.0], "elements": "O O O O O Si Si Si Si O Si Si O O O O O O O O Si Si O O Si Si O O O O Si O O Si Si O O Si O O Si Si Si Si O Si O O O O O O Si Si O O O Si O O O O O Si O O O O O Si O O Hf O Hf Hf Hf Hf O O O O O O O O O O O Hf O O O O O O O O O O O O O O Hf Hf Hf O O O O O Hf Hf Hf O O O O O Hf Hf Hf Hf Hf Hf O Hf O Hf Hf O O O O O Hf Hf O O Hf O O O O O Dy O Zr O O Zr O Dy O", "tags": "01101001111001001110010101100011110000111111101110000111000000000011100122111121112121122122212112121221121221212121121212212222112211112122211211111111111", "positions_angstrom": [[1.5, 6.109, 8.684], [7.782, 3.547, 10.416], [8.001, 1.823, 12.379], [9.453, 1.032, 5.357], [1.204, 7.239, 12.331], [4.208, 8.184, 6.362], [9.647, 2.476, 6.152], [5.148, 6.76, 13.852], [0.866, 8.42, 11.314], [4.397, 10.394, 11.211], [8.036, 4.89, 9.549], [3.072, 6.487, 8.55], [7.533, 4.379, 8.053], [1.091, 9.855, 15.08], [8.498, 3.562, 5.738], [2.8, 2.696, 7.676], [2.361, 1.352, 10.049], [9.576, 5.395, 9.403], [2.714, 1.18, 12.663], [9.347, 2.106, 7.715], [7.524, 4.675, 6.467], [7.462, 7.079, 11.763], [7.769, 8.031, 7.795], [3.74, 7.561, 13.692], [6.704, 9.218, 7.825], [0.039, 6.632, 8.964], [6.506, 1.177, 10.504], [3.265, 4.152, 5.591], [8.193, 6.123, 6.082], [9.105, 8.671, 5.555], [5.77, 4.021, 13.641], [6.943, 1.435, 16.871], [9.181, 0.484, 9.87], [8.658, 5.386, 14.027], [9.963, 10.041, 5.868], [0.976, 9.902, 5.349], [5.645, 8.907, 6.64], [2.952, 1.328, 8.54], [5.525, 3.097, 14.919], [0.336, 1.897, 12.817], [1.087, 2.879, 16.111], [2.834, 0.359, 11.28], [6.98, 2.51, 11.338], [1.832, 2.516, 13.088], [5.789, 6.77, 15.287], [2.338, 2.895, 6.119], [4.627, 5.2, 13.453], [3.497, 6.508, 10.112], [7.352, 6.096, 10.452], [3.351, 7.867, 7.715], [0.69, 3.065, 5.987], [9.98, 10.101, 7.49], [4.397, 5.188, 6.23], [5.365, 0.129, 9.954], [5.976, 9.283, 9.299], [2.22, 3.829, 12.281], [5.934, 4.643, 6.027], [2.359, 10.478, 5.964], [3.961, 5.355, 7.798], [3.424, 9.337, 5.542], [2.252, 0.192, 7.596], [2.692, 1.472, 5.369], [4.458, 0.77, 8.804], [8.807, 7.499, 6.688], [10.143, 7.243, 7.552], [4.354, 6.725, 5.615], [0.09, 7.852, 10.017], [9.258, 6.213, 15.293], [8.665, 6.591, 12.829], [9.003, 0.622, 8.272], [7.481, 0.161, 7.842], [10.311, 9.339, 12.13], [3.943, 4.933, 22.223], [5.093, 3.182, 22.647], [8.103, 8.499, 18.346], [5.735, 3.221, 16.9], [0.237, 6.742, 16.782], [0.432, 10.208, 17.02], [10.343, 3.192, 22.651], [1.538, 8.534, 17.188], [10.101, 2.185, 15.863], [4.304, 4.662, 17.242], [2.651, 3.19, 22.598], [9.213, 3.236, 18.431], [5.414, 4.934, 20.833], [9.272, 10.427, 18.204], [9.229, 6.592, 18.24], [5.413, 8.435, 20.831], [10.34, 10.191, 22.646], [5.497, 10.38, 17.186], [7.898, 10.19, 22.597], [7.94, 8.439, 20.639], [5.414, 1.437, 20.828], [6.838, 10.25, 19.005], [2.649, 10.187, 22.594], [1.239, 4.385, 16.825], [9.44, 4.016, 13.807], [2.693, 1.442, 20.639], [8.885, 10.461, 13.834], [2.691, 8.441, 20.634], [9.592, 8.54, 16.602], [5.09, 10.186, 22.644], [5.088, 6.684, 22.646], [6.529, 8.536, 17.142], [5.493, 6.557, 17.284], [1.279, 10.192, 21.121], [2.845, 1.297, 18.604], [7.942, 4.938, 20.642], [10.339, 6.688, 22.647], [4.483, 1.793, 17.593], [7.897, 6.692, 22.597], [3.777, 7.619, 16.747], [6.532, 3.186, 21.122], [8.113, 1.568, 18.544], [1.282, 3.192, 21.123], [6.906, 4.929, 16.998], [6.807, 6.723, 18.968], [7.943, 1.441, 20.64], [2.071, 3.153, 19.073], [7.9, 3.189, 22.598], [2.707, 4.942, 18.45], [3.941, 8.435, 22.22], [9.192, 8.439, 22.225], [8.145, 4.902, 18.572], [6.528, 6.686, 21.122], [9.195, 4.938, 22.226], [2.647, 6.691, 22.59], [3.946, 1.436, 22.222], [4.077, 6.571, 18.926], [9.348, 1.992, 13.993], [6.53, 10.187, 21.121], [0.163, 8.441, 20.835], [1.631, 1.557, 17.005], [6.661, 3.185, 18.969], [1.454, 6.538, 18.72], [4.244, 10.017, 15.707], [9.195, 1.441, 22.226], [2.976, 8.228, 18.57], [0.165, 1.444, 20.835], [2.692, 4.936, 20.637], [1.277, 6.69, 21.118], [1.469, 10.275, 18.95], [5.817, 3.232, 12.207], [0.163, 4.94, 20.833], [7.113, 4.874, 13.907], [1.918, 2.84, 14.71], [10.06, 8.407, 14.176], [4.048, 9.963, 18.558], [2.821, 8.631, 15.236], [6.076, 7.14, 12.584], [1.224, 7.172, 15.113], [8.646, 10.353, 11.699], [7.762, 8.626, 11.418], [2.852, 5.856, 12.037], [2.072, 9.451, 11.037]]}, "structure_after_r2SCAN": {"cell_angstrom": [10.5, 10.5, 28.0], "elements": "O O O O O Si Si Si Si O Si Si O O O O O O O O Si Si O O Si Si O O O O Si O O Si Si O O Si O O Si Si Si Si O Si O O O O O O Si Si O O O Si O O O O O Si O O O O O Si O O Hf O Hf Hf Hf Hf O O O O O O O O O O O Hf O O O O O O O O O O O O O O Hf Hf Hf O O O O O Hf Hf Hf O O O O O Hf Hf Hf Hf Hf Hf O Hf O Hf Hf O O O O O Hf Hf O O Hf O O O O O Dy O Zr O O Zr O Dy O", "tags": "01101001111001001110010101100011110000111111101110000111000000000011100122111121112121122122212112121221121221212121121212212222112211112122211211111111111", "positions_angstrom": [[1.5, 6.109, 8.684], [7.827, 3.486, 10.39], [7.911, 1.746, 12.333], [9.453, 1.032, 5.357], [1.116, 7.243, 12.304], [4.208, 8.184, 6.362], [9.647, 2.476, 6.152], [5.055, 6.587, 13.698], [0.825, 8.437, 11.28], [4.394, 10.379, 11.205], [8.047, 4.844, 9.533], [3.072, 6.487, 8.55], [7.533, 4.379, 8.053], [0.964, 9.63, 14.946], [8.498, 3.562, 5.738], [2.8, 2.696, 7.676], [2.355, 1.339, 10.044], [9.575, 5.392, 9.417], [2.695, 1.155, 12.649], [9.347, 2.106, 7.715], [7.524, 4.675, 6.467], [7.388, 6.993, 11.673], [7.769, 8.031, 7.795], [3.637, 7.363, 13.546], [6.704, 9.218, 7.825], [0.035, 6.624, 8.954], [6.541, 1.085, 10.412], [3.265, 4.152, 5.591], [8.193, 6.123, 6.082], [9.105, 8.671, 5.555], [5.677, 3.862, 13.453], [6.836, 1.186, 16.66], [9.192, 0.482, 9.864], [8.573, 5.215, 13.873], [9.963, 10.041, 5.868], [0.976, 9.902, 5.349], [5.645, 8.907, 6.64], [2.952, 1.328, 8.54], [5.426, 2.914, 14.713], [0.257, 1.729, 12.713], [0.928, 2.697, 16.017], [2.83, 0.344, 11.266], [6.961, 2.436, 11.233], [1.713, 2.428, 13.001], [5.695, 6.537, 15.131], [2.338, 2.895, 6.119], [4.54, 5.042, 13.272], [3.474, 6.489, 10.116], [7.27, 6.022, 10.37], [3.351, 7.867, 7.715], [0.69, 3.065, 5.987], [9.98, 10.101, 7.49], [4.397, 5.188, 6.23], [5.344, 0.077, 9.929], [5.946, 9.232, 9.278], [2.057, 3.754, 12.206], [5.934, 4.643, 6.027], [2.359, 10.478, 5.964], [3.961, 5.355, 7.798], [3.424, 9.337, 5.542], [2.252, 0.192, 7.596], [2.692, 1.472, 5.369], [4.458, 0.77, 8.804], [8.807, 7.499, 6.688], [10.143, 7.243, 7.552], [4.354, 6.725, 5.615], [0.082, 7.865, 9.974], [9.128, 6.009, 15.172], [8.588, 6.464, 12.721], [9.003, 0.622, 8.272], [7.481, 0.161, 7.842], [10.234, 9.312, 12.078], [3.843, 4.67, 22.021], [4.993, 2.919, 22.446], [7.995, 8.244, 18.15], [5.629, 2.964, 16.694], [0.139, 6.499, 16.622], [0.313, 9.956, 16.879], [10.243, 2.928, 22.45], [1.418, 8.279, 17.019], [9.929, 2.059, 15.788], [4.204, 4.396, 17.076], [2.551, 2.926, 22.397], [9.106, 2.981, 18.292], [5.314, 4.67, 20.632], [9.156, 10.178, 18.054], [9.125, 6.336, 18.074], [5.313, 8.172, 20.63], [10.24, 9.928, 22.445], [5.387, 10.125, 16.982], [7.798, 9.926, 22.396], [7.84, 8.176, 20.438], [5.314, 1.173, 20.627], [6.719, 10.002, 18.802], [2.549, 9.923, 22.393], [1.089, 4.207, 16.724], [9.399, 3.876, 13.641], [2.593, 1.178, 20.438], [8.771, 10.347, 13.766], [2.591, 8.177, 20.433], [9.475, 8.311, 16.454], [4.99, 9.922, 22.443], [4.988, 6.42, 22.445], [6.429, 8.278, 16.954], [5.381, 6.281, 17.103], [1.179, 9.928, 20.92], [2.746, 1.046, 18.402], [7.842, 4.674, 20.44], [10.239, 6.425, 22.446], [4.373, 1.528, 17.376], [7.797, 6.429, 22.396], [3.629, 7.307, 16.562], [6.432, 2.922, 20.92], [7.998, 1.318, 18.344], [1.182, 2.929, 20.922], [6.806, 4.659, 16.801], [6.699, 6.455, 18.772], [7.843, 1.178, 20.439], [1.999, 2.902, 18.876], [7.8, 2.926, 22.397], [2.608, 4.706, 18.274], [3.841, 8.171, 22.018], [9.092, 8.175, 22.024], [8.041, 4.645, 18.376], [6.428, 6.422, 20.921], [9.095, 4.675, 22.024], [2.547, 6.427, 22.389], [3.846, 1.172, 22.021], [3.987, 6.327, 18.76], [9.268, 1.859, 13.892], [6.43, 9.924, 20.92], [0.063, 8.177, 20.634], [1.489, 1.341, 16.843], [6.549, 2.922, 18.766], [1.362, 6.309, 18.579], [4.126, 9.725, 15.533], [9.095, 1.177, 22.025], [2.879, 7.97, 18.379], [0.065, 1.181, 20.634], [2.592, 4.672, 20.436], [1.177, 6.426, 20.917], [1.371, 10.026, 18.757], [5.717, 3.112, 12.007], [0.063, 4.676, 20.632], [7.039, 4.687, 13.706], [1.756, 2.723, 14.626], [9.917, 8.217, 14.033], [3.94, 9.705, 18.353], [2.671, 8.384, 15.067], [6.001, 7.044, 12.486], [1.091, 6.929, 14.947], [8.555, 10.281, 11.632], [7.712, 8.53, 11.346], [2.7, 5.779, 11.964], [2.056, 9.443, 11.055]]}, "notes_on_the_results": {"known_limit": "Where our DFT code holds a lanthanide's 4f shell in the core, it uses pslibrary's PAW files with an added f projector. That projector was set by agreement with VASP, so a repeat in VASP isn't wholly independent. "}, "run_times": ["melt and quench of 2 cells with the learned potential PET-MAD, 64 runs (155 atoms): 1,913 to 5,503 s each on 4 vCPUs (AMD EPYC, Intel Xeon).", "r²SCAN relaxation in our DFT code, 128 runs (155 atoms): 96 to 713 s each on 16 vCPUs (AMD EPYC, Intel Xeon).", "HSE06 single point in our DFT code, 4 runs (155 atoms): 552 to 812 s each on 16 vCPUs (AMD EPYC)."]}